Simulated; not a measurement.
{"step": "Ni(iPr-amd)* → Ni* + iPr-amd*", "abbreviations": {"iPr-amd": "N,N'-diisopropylacetamidinate, C8H17N2"}, "face": "Ni₂Al₃(10-11)", "about": "Part of a network of reactions for the thermal atomic layer deposition of Ni2Al3 on itself. The slab was cut from the crystal at rev-vdW-DF2's lattice (a = 4.023, c = 4.895 Å), and is 8.5 Å thick, with its lowest 56% of atoms held and Al outermost. In rev-vdW-DF2 it had the lowest surface energy of 27 endings of 9 low-index faces that aren't polar, each in its smallest cell, at chemical potentials midway between those of the film's equilibria with its two neighbouring solids. In rev-vdW-DF2's tests of this slab with Cl, CO and an adatom, a finer k-mesh than the energies' moved an energy of adsorption by up to 0.01 eV (0.9%), a wider cell (where the site was the same) by 0.01 eV (0.9%), and more held layers by 0.04 eV (2.9%), where the percentages are of those energies' mean size.", "method": "Plane-wave PAW DFT in our DFT code. rev-vdW-DF2 made the structures and vibrations, from starts that learned potentials proposed, and r²SCAN+rVV10, optB88-vdW and RPBE are single points on those structures. optB88-vdW is close kin to rev-vdW-DF2, so their agreement shows little, and RPBE has no dispersion, so it binds large fragments too weakly. A star marks what is adsorbed. Each fragment is alone in its cell on a clean face, where a film that grows is crowded and rough. Energies are electronic, with no zero-point energy unless they say so. The slab is Al96Ni48, with its lowest 80 atoms held, in a cell of 1.93 nm² by 27.5 Å, with a dipole correction. Its k-mesh is 2×2 shifted for structures and 3×3 for energies, which are extrapolated from a Gaussian smearing of 0.2 eV. Each energy had a search for lower electronic states. rev-vdW-DF2's also tested for a magnet, and the other methods have spin only where it found one. Wavenumbers are with the slab held still, so by the reduced mass the stretch of a bond to one of its atoms is too low, by up to about half where that atom is much the lighter. Reactants and products are each at their lowest found, and apart, from runs that aren't among those timed here. Atoms count as bonded within 1.22 times the sum of their covalent radii plus 0.1 Å, and hollows of different stacking aren't told apart.", "search": "The learned potential PET-MAD began 32 scans, and refined the lowest, which it also tried at 24 other places. Another learned potential climbed from 32 copies of the lowest tops. DFT tried 3 of the lowest paths, and a lower one may exist. Moves between sites and conformers are taken to be faster than the step. One calculator jumped between all these structures, which is the likely cause of any warning on its trajectory's energy.", "known_errors": ["Against 15 barriers of small molecules on Ru, Rh, Ir and NiAl, derived from measurements (three are those of functionals that match molecular beams, one of them RPBE), the mean absolute error was 0.41 eV (46% of the mean size) in rev-vdW-DF2, 0.50 (55%) in r²SCAN+rVV10, 0.35 (39%) in optB88-vdW and 0.16 (18%) in RPBE. On average rev-vdW-DF2 put the 7 from the gas 0.56 eV (77%) too low, the 5 splittings on the surface 0.29 eV (31%) too low and the 3 recombinations 0.28 eV (22%) too high. In rev-vdW-DF2, 29 differences between them of over 0.2 eV (0.87 on average) were 58% off, and 86% had the right sign. So rev-vdW-DF2 missed our pass mark (0.2 eV and 25%, with differences under 50% off and 85% right in sign). RPBE met it. Trends between faces are barely tested. No measured case had a halogen, a precursor or a large ligand, or was on Mo or a silicide.", "In all 26 whole reactions that were checked against tabulated enthalpies (of metal halides, carbonyls and RuO₄), all four methods put the way from the gaseous precursor to the film too far uphill, by a mean 1.6 to 1.9 eV a molecule (47% to 57% of the mean size). Their spread doesn't show this error, and how it's shared among the steps is unknown.", "A random 162 steps were searched again on PET-MAD alone, about three times as hard and from another seed. In rev-vdW-DF2 its top was over 0.1 eV lower (about 14% of a typical barrier) in 24, and that much higher in 11. Only 10 of the lower ones were converged saddles that lead to the products, and those were at most 0.5 eV lower.", "As a test of the program alone, VASP made r²SCAN+rVV10 single points on the same structures for 1099 steps of smaller fragments without spin. Its barriers differed from our DFT code's by a mean 0.004 eV (0.6% of their mean size), and by at most 0.03."], "outcome": "The top is a saddle that was converged on DFT's forces, with a negative curvature along its mode. DFT relaxations from its two sides gave the structures before and after it. Those could stop at 0.05 eV/Å, so either may be a shelf and no true minimum.", "top_above_the_reactants_eV": {"r²SCAN+rVV10": 1.27, "optB88-vdW": 1.01, "RPBE": 0.9}, "reaction_energy_eV": {"rev-vdW-DF2": -0.15, "r²SCAN+rVV10": -0.02, "optB88-vdW": -0.18, "RPBE": -0.37, "range": "0.35 eV, 194% of their mean size (0.16 eV without RPBE)", "signs": "too near zero to tell"}, "rates": {"about": "By transition-state theory, at kT/h over the highest in free energy of the top and the two sides, with no tunnelling, diffusion or count of equivalent paths. Where two fragments meet, a constant is per site, and is to be multiplied by both coverages. The adsorbate's atoms vibrate harmonically on a rigid slab, with imaginary modes and those under 50 cm⁻¹ raised to that, which understates the entropy of what is loosely bound.", "°C": [200, 300, 400], "forward": {"rev-vdW-DF2_zero_point_change_to_the_top_eV": -0.05, "rev-vdW-DF2_prefactor_over_the_top_at_300_°C_per_s": "7.8e+12", "log10_rate_constant_per_s": {"rev-vdW-DF2": [2.2, 4.1, 5.4], "r²SCAN+rVV10": [-0.2, 2.1, 3.8], "optB88-vdW": [2.6, 4.4, 5.7], "RPBE": [3.8, 5.4, 6.5], "range": [4.0, 3.3, 2.7], "range_without_RPBE": [2.8, 2.3, 1.9]}}, "backward": {"rev-vdW-DF2_zero_point_change_to_the_top_eV": -0.07, "rev-vdW-DF2_prefactor_over_the_top_at_300_°C_per_s": "4.0e+12", "log10_rate_constant_per_s": {"rev-vdW-DF2": [0.6, 2.7, 4.2], "r²SCAN+rVV10": [-0.4, 1.9, 3.5], "optB88-vdW": [0.6, 2.7, 4.2], "RPBE": [-0.2, 2.0, 3.6], "range": [1.0, 0.8, 0.7], "range_without_RPBE": [1.0, 0.8, 0.7]}}}, "in_rev-vdW-DF2": {"apart": {"Ni(iPr-amd)*": "Ni to 4 Al; N to 1 Al (×2)", "Ni*": "Ni to 4 Al", "iPr-amd*": "N to 1 Al (×2)"}, "along_the_path": {"before": {"eV_against_the_top_on_the_structures_mesh": -1.03, "parting_Ni1–N7_Å": 2.18, "bonded": "Ni to 4 Al; N to 1 Al (×2)"}, "top": {"eV_against_the_top_on_the_structures_mesh": 0.0, "parting_Ni1–N7_Å": 4.3, "bonded": "Ni to 4 Al; N to 1 Al"}, "after": {"eV_against_the_top_on_the_structures_mesh": -0.91, "parting_Ni1–N7_Å": 5.87, "bonded": "Ni to 4 Al; N to 1 Al (×2)"}}, "at_the_top": {"bonds_to_the_slab_Å": {"Ni1–Al(s)": [2.33, 2.35, 2.35, 2.36], "N18–Al(s)": [1.94]}, "own_bonds_Å": {"C2–C6": 1.51, "C6–N7": 1.32, "N7–C8": 1.45, "C8–C10": 1.53, "C8–C14": 1.53, "C6–N18": 1.35, "N18–C19": 1.47, "C19–C21": 1.54, "C19–C25": 1.53}, "bader_charge_e": -2.86, "bader_charges_e": {"Ni1": -1.89, "C2": 0.02, "C6": 1.02, "N7": -1.21, "C8": 0.38, "C10": 0.02, "C14": 0.01, "N18": -1.37, "C19": 0.35, "C21": 0.01, "C25": 0.02}, "work_function_eV": {"clean": 3.88, "with_it": 3.44}, "largest_move_of_a_slab_atom_Å": 0.37, "wavenumbers_cm-1": "69i 41 52 70 72 100 107 130 142 160 162 165 176 193 194 218 233 244 258 289 318 369 406 409 432 442 564 579 671 758 793 853 884 893 916 921 922 989 1005 1041 1102 1108 1113 1125 1149 1181 1228 1295 1313 1317 1337 1342 1351 1359 1367 1403 1419 1421 1423 1429 1436 1437 1440 1447 1458 1461 1496 2508 2802 2908 2929 2933 2933 2965 2979 2994 2995 2998 3008 3009 3020 3022 3056 3090"}}, "notes": ["Whatever has over nine atoms other than H is in a wider cell than the rest. Each energy is taken against its own cell's clean slab."], "run_times": ["a search for a fragment's poses with the learned potential PET-MAD (172 atoms): 1,647 s on 16 vCPUs (Intel Xeon).", "a search for a step's saddles with the learned potential PET-MAD (172 atoms): 5,629 s on 16 vCPUs (Intel Xeon).", "rev-vdW-DF2 search for a saddle and its ends in our DFT code, with the learned potential PET-MAD choosing the steps, 2 runs (172 atoms): 698 to 4,474 s each on 16 vCPUs (AMD EPYC).", "rev-vdW-DF2 relaxation of a slab in our DFT code (144 atoms): 128 s on 16 vCPUs (Intel Xeon).", "rev-vdW-DF2 single point on a slab in our DFT code, with a search for lower electronic states, 2 runs (144 atoms): 99 to 707 s each on 16 vCPUs (AMD EPYC, Intel Xeon).", "r²SCAN+rVV10 single point on a slab in our DFT code, with a search for lower electronic states, 2 runs (144 to 172 atoms): 380 to 627 s each on 16 vCPUs (Intel Xeon).", "optB88-vdW single point on a slab in our DFT code, with a search for lower electronic states, 2 runs (144 to 172 atoms): 102 to 124 s each on 16 vCPUs (AMD EPYC).", "RPBE single point on a slab in our DFT code, with a search for lower electronic states, 2 runs (144 to 172 atoms): 76 to 130 s each on 16 vCPUs (AMD EPYC).", "searches for saddles and their ends with a learned potential, and not DFT (172 atoms): 34 s on one shared H100.", "a run of our DFT code that needed more memory (172 atoms): 272 s on 16 vCPUs (AMD EPYC).", "rev-vdW-DF2 single point on a slab in our DFT code, with a search for lower electronic states (172 atoms): 378 s on 32 vCPUs (Intel Xeon).", "rev-vdW-DF2 force constants of an adsorbate by finite differences in our DFT code, 5 runs (172 atoms): 1,227 to 3,146 s each on 16 vCPUs (AMD EPYC, Intel Xeon)."]}